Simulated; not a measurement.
{"formula": "HgFeF6", "space_group": "P-1", "property": "a calculation that gave no result", "of": {"calculation": "magnetocrystalline anisotropy", "settings": {"functional": "r2SCAN", "self-consistent": false}}, "method": {"name": "magnetocrystalline anisotropy, for the crystal as relaxed in r²SCAN+U (U = 2.5 eV on Fe)", "program": "dft"}, "notes": ["The remaining notes are on the crystal's structure and ground state.", "In our tests on five chlorides and bromides, the gap in r²SCAN with a U was up to 1.5 eV too narrow. We have tested no fluoride, whose gap may be several eV too narrow.", "r²SCAN+U can choose the wrong magnetic order, or give one to a crystal that really has none.", "With a U, an order of the d orbitals can distort a crystal far more than it really does."], "caution": "The crystal's structure or ground state is in some doubt; see the notes after the results.", "structure": {"cell": {"a": 5.093, "b": 5.155, "c": 5.489, "alpha": 65.54, "beta": 67.44, "gamma": 61.76}, "sites": [["Hg", "1a", 0, 0, 0], ["Fe", "1h", 0.5, 0.5, 0.5], ["F", "2i", 0.1555, 0.4414, 0.7154], ["F", "2i", 0.2611, 0.8935, 0.2634], ["F", "2i", 0.466, 0.7044, 0.7114]], "relaxed_in": "r²SCAN+U (U = 2.5 eV on Fe)", "starting_structure": "a calculated one, made by putting other elements into a structure from the Materials Project or the Crystallography Open Database and relaxing it with the learned potential PET-OMat"}, "ground_state": {"method": "r²SCAN+U", "program": "dft", "energy_above_hull_meV_per_atom": 28, "magnetic_order": "antiferromagnetic", "kind_of_order_is_decided_in_this_method": false}, "notes_on_the_results": {"notes": ["The anisotropy is not settled, since second variation comes out unstable, and self-consistent runs alone aren't made for an order of so low a symmetry. The finest k-mesh has 72 points, with a smearing of 0.05 eV. An unstable response may be the method's fault, or the calculated collinear order may be no minimum.", "The remaining notes are on the crystal's structure and ground state.", "The crystal's relaxation began in space group R-3 with 8 atoms in the primitive cell, and didn't keep that symmetry.", "The magnetic order is undecided, since the lowest states are too close to rank with confidence.", "The gap depends on the order: in r²SCAN+U and on the same k-points, another state, with a net moment of 4.0 μB per formula unit, has a gap that is 0.31 eV narrower.", "Against the structure on which the magnetic orders were first compared, the lowest one's relaxation strains the crystal by up to 5.4% and shifts atoms by up to 0.17 Å."]}, "run_times": {"this_calculation": ["r²SCAN single point with force-theorem magnetic anisotropy, stopped by an error, 3 runs (16 atoms, 72 k-points, spin-polarised): 55 s to 2.3 min each on 16 vCPUs (Intel Xeon), summing to 4.4 min.", "r²SCAN single point (16 atoms, 72 k-points, spin-polarised): 31 s on 16 vCPUs (Intel Xeon).", "pymatgen, Ewald sums of magnetic dipoles: 1 s on 4 vCPUs (AMD EPYC).", "Together these used 79 vCPU-minutes."]}}